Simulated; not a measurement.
{"formula": "Sr6YAl(BO3)6", "space_group": "R-3", "property": "point defect", "of": {"defect": "Co on Y's site"}, "method": {"name": "r²SCAN supercell at one k-point, searched from several starting structures in PBEsol, relaxed in VASP, given its energies by single points in our DFT code, corrected for its size, and set against HSE06's band edges", "program": "VASP 6.6.1 for the supercells' structures, with our DFT code for their energies, our DFT code for the band edges and the permittivity, and pydefect 0.10.1 for the correction", "known_error": "Twenty-nine levels of Ti to Cu, nearly all in tetrahedral semiconductors, were 0.2 eV from measured ones on average, but both in gaps of over 3.5 eV were 0.8 too high; formation energies were 0.5 eV off for Schottky and Frenkel pairs, nearly all in halides, and a like calculation of neutral oxygen vacancies was 0.8 eV off. All those tests but the oxygen vacancies' had VASP's energies for the supercells, and not our DFT code's. The cells weren't relaxed again in our DFT code, which would usually change the energies only slightly. A capture's relaxation and emission peak are more sensitive to that."}, "notes": ["Charges from +4 to −2 were calculated, in a supercell of 128 atoms whose images lie 12.2 Å apart. There, at one mean-value k-point, away from Γ, VASP relaxed 35 defect structures with PBEsol, and then, with r²SCAN, the best at each charge that the defect held. A relaxation stops, often at its first step in the second functional, once it is predicted to gain under 4 meV more in the first or 8 meV in the second, and that gain is counted. One that runs out of steps may have up to 50 meV left. The size correction (after Kumagai and Oba) uses a static permittivity of 10.1 to 10.4 by axis.", "The remaining notes are on the crystal's structure and ground state.", "The gap in r²SCAN is typically 20 to 30% too narrow, by our tests."], "caution": "Some of these results are doubtful; see the notes after them.", "values": {"host_band_gap_eV": 6.82, "stable_charges": [1, 0, -1, -2], "further_charges_may_be_stable": true, "transition_levels": [{"charges": "+1/0", "above_valence_band_eV": 1.44, "below_conduction_band_eV": 5.39}, {"charges": "0/-1", "above_valence_band_eV": 2.54, "below_conduction_band_eV": 4.28}, {"charges": "-1/-2", "above_valence_band_eV": 5.66, "below_conduction_band_eV": 1.17}], "formation_energy_with_fermi_level_at_valence_band_top_eV": {"+1": -0.88, "0": 0.55, "-1": 3.09, "-2": 8.75}, "formation_energy_with_fermi_level_in_mid_gap_eV": -0.32, "growth_for_these_energies": {"favours_the_defect": "most", "chemical_potentials_from_elements_at_0_K_eV": {"Co": -1.72, "Y": -9.04}, "in_equilibrium_with": ["O₂ gas at 1000 K and 1 bar", "solid SrAl₁₂O₁₉ from the Materials Project", "solid Sr₃(BO₃)₂ from the Materials Project", "solid SrAlB₃O₇ (structure by analogy)", "solid Co₃O₄ from the Materials Project"]}, "unpaired_electrons": {"+1": 1, "0": null, "-1": 3, "-2": 2}, "capture_of_a_carrier": {"charge_before": 0, "captures": "electron", "zero_phonon_line_eV": 4.28, "relaxation_energy_eV": 1.15, "mean_phonon_energy_meV": 84, "huang_rhys_factor": 13.8, "classical_barrier_to_nonradiative_capture_eV": 2.12, "emission_peak_if_radiative_eV": 3.13, "emission_width_at_300_K_eV": 0.76}}, "structure": {"cell": {"a": 12.164, "c": 9.089}, "sites": [["Sr", "18f", 0.042, 0.4725, 0.3045], ["Y", "3a", 0, 0, 0], ["Al", "3b", 0, 0, 0.5], ["B", "18f", 0.0573, 0.1901, 0.244], ["O", "18f", 0.0088, 0.2633, 0.195], ["O", "18f", 0.0312, 0.8701, 0.151], ["O", "18f", 0.0413, 0.1494, 0.3884]], "relaxed_in": "r²SCAN", "starting_structure": "a calculated one from the Materials Cloud three-dimensional crystals database, as copied in the data set Massive Atomic Diversity"}, "ground_state": {"method": "r²SCAN", "program": "our DFT code", "energy_above_hull_meV_per_atom": 0, "magnetic_order": "none"}, "notes_on_the_results": {"notes": ["Aligned by the mean electrostatic potential, HSE06's valence-band top lies 0.85 eV below r²SCAN's, and its conduction-band bottom 0.22 eV above r²SCAN's, whose gap is 5.75 eV with the supercell's settings. Unless it is said below, a deep level stays put while those edges move, so its depth changes by that edge's shift.", "The formation energies and levels are from single points in our DFT code with r²SCAN, at the same k-point, on the structures that VASP relaxed: the perfect cell's and the defect's at charges of +4, +3, +2, +1, 0, −1 and −2. The elements' energies are our DFT code's too, as the chemical potentials are. The structures, the spins, the orbitals that decide which states count and the relaxation that follows a capture are VASP's. So are r²SCAN's own gap and band edges above, and the energy by which the perfect crystal traps a carrier, which therefore compares only roughly with the energies here.", "It isn't clear whether one of its orbitals shifts with a band edge from r²SCAN to HSE06, which leaves its level (+3/+2) unsettled.", "At a charge of 0, with four unpaired electrons and 80% of the atoms' spin on one Co, it has 6 O at 1.97 to 2.14 Å, where Y had 6 O at 2.26 Å. At a charge of −1, with three unpaired electrons and 93% of the atoms' spin on one Co, it has 6 O at 2.17 Å, where Y had 6 O at 2.26 Å. At a charge of +1, with one unpaired electron and 67% of the atoms' spin on one Co, it has 6 O at 1.86 to 1.96 Å, where Y had 6 O at 2.26 Å. At a charge of +2, with two unpaired electrons and 48% of the atoms' spin on one Co, it has 6 O at 1.86 to 1.95 Å, where Y had 6 O at 2.26 Å. At a charge of −2, with two unpaired electrons and 98% of the atoms' spin on one Co, it has 6 O at 2.33 Å, where Y had 6 O at 2.26 Å.", "At a charge of 0 the defect can capture an electron from the conduction-band bottom, which frees 4.28 eV. The atoms then move, by 2.0 amu^½ Å in mass-weighted distance, and give 1.15 eV to phonons, so the emission peaks at 3.13 eV. Of that relaxation, 0.41 eV is the correction for the cell's size, mostly for the ions' polarisation beyond it. The motion and its forces are only those within the cell. By the forces that set off that motion, the phonons' mean energy is 84 meV, and so the Huang–Rhys factor is 14. That makes the band 0.73 eV wide at half its height in the cold, and 0.76 eV at 300 K. The two states' parabolas cross 2.1 eV up, which is the classical barrier to capture without light. Any error in HSE06's gap passes into these energies. Stiff modes rule the phonons' mean energy, so the Huang–Rhys factor is a lower bound. This isn't the light of a transition within Co's own d or f shells, which wasn't calculated. The electron is taken from its band's edge, though by this method it first traps itself in this crystal, by 1.00 eV, which would lower the zero-phonon line by as much. In our tests in GaN, this method's emission peaks were 0.15 to 0.9 eV too low.", "Where Co has a partly filled d or f shell, its levels are less sure, since r²SCAN misplaces such a shell. The spin isn't settled, since with no unpaired electrons the charge of 0 lies only about 0.11 eV higher than with four. At a charge of +3 a state with one unpaired electron lay lowest in PBEsol, but had some of its charge in a band. So the one that was kept, with three unpaired electrons, may be an excited state, and that charge more stable than it seems.", "The energy at a charge of +3 turns on whether one of its orbitals shifts with a band edge from r²SCAN to HSE06, so neither that nor its levels are settled. At a charge of +2, but for the move of the valence-band top to HSE06's, holes are bound hardly more deeply than in the perfect crystal, if at all, and may lie on the host. So that charge isn't counted. Whether a charge more positive than +1 is stable isn't known, since that turns on an energy that this method can't give.", "These numbers aren't settled, and are only for information. With the Fermi level at the valence-band top, the formation energy came out at 1.84 eV at a charge of +4, −1.76 eV at +3 and −1.52 eV at +2. Counted from the valence-band top, the runs put the level (+3/+2) at 0.23 eV and the level (+2/+1) at 0.64 eV.", "O₂ is taken as no richer than at 1000 K and 1 bar, and all else is at 0 K. With the Fermi level less than 0.88 eV above the valence-band top, or less than 3.73 eV below the conduction-band bottom, its energy is below zero, so it would form until it had pushed the Fermi level back.", "By this method, the last electron at a charge of −2 is bound hardly more deeply, if at all, than one that traps itself in the perfect crystal, which gains 1.00 eV with its self-interaction avoided. So it may belong or pass to the host, and that charge may not be stable. An electron that might trap itself beside it wasn't sought. Only the nearest neighbours are listed, so longer bonds may be left out. HSE06 often makes so wide a gap too narrow, by a few tenths of an eV or, in the widest, by over 2 eV, so levels may lie further from one edge or both than is given, and one just inside the true gap may be missed. The edges' error also passes into the formation energies of charged states, and of those with a shallow or localised carrier."]}, "run_times": {"this_property": ["Our DFT code, r²SCAN single point, 9 runs: from 13 s (32 atoms, 3×3×3 k-mesh) to 2.4 min (128 atoms, 1 k-point, spin-polarised, charged cell) on 4 vCPUs, summing to 17 min.", "Our DFT code, HSE06 single point with band energies (32 atoms, 3×3×3 k-mesh, bands at 1 k-point): 1.7 min on 16 vCPUs (Intel Xeon).", "Our DFT code, r²SCAN single point with band energies (32 atoms, 4×4×4 k-mesh, bands at 4 k-points): 12 s on 16 vCPUs (Intel Xeon).", "Our DFT code, r²SCAN DFPT Γ-point phonons, permittivity and Born charges with their ground state (32 atoms, 3×3×3 k-mesh, further k-points of its own for the field's response): 59 s on 16 vCPUs (AMD EPYC).", "pydefect, finite-size charge corrections, 43 runs: 2 to 4 s each on 4 vCPUs, summing to 1.7 min.", "Its runs, timed or not, include those on the perfect crystal, and any on an element, but not those behind its hull of competing phases."]}}